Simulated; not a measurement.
{"formula": "PtAuZn4", "space_group": "C2/m", "property": "Mössbauer parameters", "of": {"nucleus": "197Au"}, "method": {"name": "r²SCAN", "program": "dft", "known_error": "Those of linear gold(I) were 11 to 38% too small, and those of square-planar gold(III) up to 1.9 mm/s off, most of all where the measured one is near zero."}, "notes": ["Spin–orbit coupling is left out, which can move the gradients at and beside Pt and Au. In our tests it moved some heavy elements' by next to nothing, and Bi's in Bi₂Se₃ by over half.", "The line was fitted to shifts from −1.47 to +2.45 mm/s, so one outside that range may be further off."], "values": {"sites": {"Au": {"isomer_shift_mm_per_s": null, "quadrupole_splitting_mm_per_s": 1.24, "Vzz_1e21_V_per_m2": 11.0, "asymmetry": 0.64, "Vzz_axis": "along c"}}}, "structure": {"cell": {"a": 9.019, "b": 2.907, "c": 7.312, "beta": 113.86}, "sites": [["Pt", "2a", 0, 0, 0], ["Au", "2c", 0, 0, 0.5], ["Zn", "4i", 0.3321, 0, 0.6741], ["Zn", "4i", 0.3337, 0, 0.1591]], "relaxed_in": "r²SCAN", "starting_structure": "a calculated one from the Alexandria database"}, "ground_state": {"method": "r²SCAN", "program": "dft", "energy_above_hull_meV_per_atom": 55, "magnetic_order": "none"}, "notes_on_the_results": {"notes": ["The parameters are for atoms at rest. Velocities are for the γ ray of 77.3 keV. The splitting has the sign of eQVzz, for the ground level's tabulated quadrupole moment Q of +547 mb (Stone, IAEA, INDC(NDS)-0833, 2021).", "At Au the isomer shift comes out as +2.59 mm/s.", "By Löwdin's projections in the DFT code, Au's d orbitals hold 9.77 electrons, and dxy + dx²−y² − (dxz + dyz)/2 − dz² is −0.01, with z along the axis of Vzz. These counts move charge from anions to cations, so they compare only between sites with like neighbours, and to about 0.03 electron. A positive imbalance makes Vzz more positive, but uneven p orbitals, which aren't counted, often outweigh it.", "The isomer shift is against a source in Pt, from the density at the nucleus by a straight line that is fitted to the measured shifts of 12 sites. It misses those by nearly a fifth of their range, so the shift isn't given as a value."]}, "run_times": {"this_property": ["r²SCAN single point with electric field gradients (6 atoms, 4,500 k-points): 84 s on 4 vCPUs (Intel Xeon).", "r²SCAN single point with electric field gradients on a coarser k-mesh as a check (6 atoms, 2,100 k-points): 67 s on 4 vCPUs (Intel Xeon).", "r²SCAN single point (6 atoms, 972 k-points): 36 s on 4 vCPUs (AMD EPYC).", "Together these used 12 vCPU-minutes."]}}